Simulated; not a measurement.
{"formula": "SbAs", "space_group": "R3m", "property": "relaxed structure and ground state", "method": {"name": "PBE0", "program": "dft", "in_general": "The crystal is relaxed with density functional theory in a plane-wave PAW code, using PBE0, a hybrid functional with a quarter of exact exchange, with spin. DFT starts from a learned potential's guess (PET-MAD or PET-OMat) where that lies near the starting structure, and from the starting structure too where the guess goes far. A few collinear magnetic orders are tried wherever a moment survives, and the relaxation keeps the starting symmetry unless such an order lowers it. All this is at 0 K, for perfectly ordered crystals, without zero-point energy, spin–orbit coupling, a Hubbard U or long-range dispersion forces. Here r²SCAN relaxes each crystal first and searches its magnetic orders. PBE0 then relaxes it again on a coarser k-mesh, and its energy is corrected to the usual mesh by the change that r²SCAN shows between the two. In HSE06, where we tested it, that leaves an error of about 2 meV per atom in an insulator, and up to 20 in a metal. Where both functionals give a crystal no moments and a gap of over 0.15 eV, and r²SCAN shows that the coarser mesh displaces its structure, that is corrected in the same way.", "caveats": ["SbAs is usually described with Sb and As sharing the one site of arsenic's structure. This is an ordered model of it, in R3m."]}, "notes": ["PBE0 began from r²SCAN's result, and ran on a coarser k-mesh. Its energy is corrected to the usual mesh by the change that r²SCAN shows between the two, which in a metal leaves it uncertain by 5 to 20 meV per atom."], "caution": "Some of these results are doubtful; see the notes after them.", "structure": {"cell": {"a": 4.029, "c": 11.279}, "sites": [["Sb", "3a", 0, 0, 0.232], ["As", "3a", 0, 0, 0.7759]], "relaxed_in": "PBE0", "starting_structure": "a guess, made by ordering Sb and As on the sites of arsenic's structure, in the cell of an entry of the Crystallography Open Database", "before_relaxation": {"space_group": "R3m", "cell": {"a": 4.025, "c": 10.837}, "sites": [["Sb", "3a", 0, 0, 0.232], ["As", "3a", 0, 0, 0.768]]}}, "values": {"volume_Å3_per_atom": 26.43, "density_g_per_cm3": 6.18, "formation_energy_eV_per_atom": 0.018, "magnetic_order": "none"}, "notes_on_the_results": {"notes": ["Relaxed SbAs: space group R3m, 2 atoms in the primitive cell, 26.43 Å³ per atom, 6.18 g/cm³", "Neighbours: Sb has 6 As (3 at 2.71 and 3 at 3.32 Å) [SbAs₃ trigonal pyramid]. As has 6 Sb (3 at 2.71 and 3 at 3.32 Å).", "The strongest bonds, judged by their lengths, form layers, and the shortest contact between those is Sb–As at 3.32 Å. The longer bonds between the layers would make it count as three-dimensional if all were about 0.1 Å shorter, so calling it layered says little about how firmly the layers hold.", "Formation energy: 0.018 eV per atom, from rhombohedral Sb (space group R-3m) and grey As (space group R-3m).", "Magnetism: no moments.", "r²SCAN had relaxed the crystal to 26.72 Å³ per atom.", "Band gap (PBE0): not settled. The run ends with no gap, but an unscreened hybrid keeps a slight overlap of bands that its start had, so a gap of a few tenths of an eV isn't ruled out."]}, "run_times": {"this_calculation": ["The learned potential PET-MAD, first guess at the structure, which DFT may not use (2 atoms): 29 s on 4 vCPUs (AMD EPYC).", "r²SCAN single point, 5 runs (2 atoms): from 3 s (6×6×6 k-mesh, light settings) to 24 s (17×17×17 k-mesh) on 4 vCPUs (AMD EPYC), summing to 44 s.", "r²SCAN relaxation, 2 runs (2 atoms, 7 steps): 11 s (7×7×7 k-mesh) and 14 s (9×9×9 k-mesh) on 4 vCPUs (AMD EPYC).", "r²SCAN relaxation (2 atoms, 16×16×16 k-mesh, 5 steps): 7 s on 16 vCPUs (AMD EPYC).", "PBE0 relaxation (2 atoms, 800 k-points, 6 steps): 7.2 min on 16 vCPUs (Intel Xeon).", "Together these used 2.1 vCPU-hours."]}}